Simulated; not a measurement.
{"formula": "Fe5IrAl6", "space_group": "Cmmm", "property": "relaxed structure and formation energy", "method": {"name": "r²SCAN", "program": "dft", "known_error": "On magnetic metals in our tests, it missed measured formation enthalpies by 0.08 eV per atom and volumes by 2% on average. Its competing phases and elements may have used any of our builds. Put on one zero, their energies agreed within 0.13 meV per atom in nine of ten, but about one magnetic run in fifty ended in another state."}, "notes": ["A learned potential took the relaxation's first steps, and DFT finished it. No distortion of lower symmetry was looked for, except any that an order of spins or orbitals brings, so the crystal may be unstable against one.", "The values with spin–orbit coupling rest on a further run, with no atom moved and the spins started along c. All the others leave it out.", "The hull is built from a list of measured and predicted phases of these elements, in the same method. Most of those were relaxed by a learned potential and then loosely by DFT, which in a few left the potential's cell as it was.", "In our tests the cohesive energies of 22 transition metals missed by 0.4 eV per atom on average, and a compound carries its elements' errors in proportion.", "The states at the Fermi level are averaged over about 0.1 eV.", "A label such as Fe1 counts that element's sites, in the structure's order.", "The formation energy is relative to ferromagnetic bcc Fe, fcc Ir and fcc Al.", "Our list of phases has no other structure of this formula, so none was compared.", "r²SCAN puts the magnetic metals Cr, Fe and Co too low in energy beside many of their compounds, so one that has been made can seem unstable, most of all where that element is among its competing phases. In our tests, the formation energies of CoSb, Co₂P, Zr₂Co, HfCo₂, FeGe, FeSi and Cr₃Si lay about 0.1 to 0.2 eV per atom above measured ones, but those of Pt's alloys with Cr or Fe (CrPt₃, FePt, FePt₃ and Fe₃Pt) lay about as far below.", "r²SCAN can give a metal moments that are too large, or that the real one lacks, and can choose the wrong order."], "values": {"formation_energy_eV_per_atom": -0.356, "energy_above_hull_meV_per_atom": 48, "cohesive_energy_eV_per_atom": 4.69, "band_gap_eV": 0.0, "states_at_fermi_level_per_eV_per_atom": 0.28, "unenhanced_sommerfeld_coefficient_mJ_per_K2_per_mol_of_atoms": 0.65, "density_g_per_cm3": 6.88, "volume_Å3_per_atom": 12.73, "magnetic_order": "antiferromagnetic", "kind_of_order_is_decided_in_this_method": true, "net_moment_μB_per_formula_unit": 0.0, "formation_energy_with_spin_orbit_eV_per_atom": -0.353, "band_gap_with_spin_orbit_eV": 0.0, "states_at_fermi_level_with_spin_orbit_per_eV_per_atom": 0.27, "dimensions_of_bonding": 3, "is_polar": false, "nearest_neighbours_Å": {"Fe–Al": 2.54, "Ir–Al": 2.56}, "neighbours": {"Fe1": "8 Al (4 at 2.57 and 4 at 2.58 Å) and 4 Fe at 2.77 Å [cuboctahedron]", "Fe2": "8 Al (4 at 2.55 and 4 at 2.56 Å) and 4 Fe (2 at 2.77 and 2 at 2.80 Å) [cuboctahedron]", "Fe3": "8 Al (2 at 2.54 and 6 at 2.57 Å), 2 Fe at 2.76 Å and 2 Ir at 2.79 Å [cuboctahedron]", "Ir": "8 Al (4 at 2.56 and 4 at 2.59 Å) and 4 Fe at 2.79 Å [cuboctahedron]", "Al1": "6 Fe (2 at 2.55 and 4 at 2.57 Å), 2 Ir at 2.56 Å and 4 Al at 2.80 Å [cuboctahedron]", "Al2": "7 Fe at 2.54 to 2.58 Å, 1 Ir at 2.59 Å and 4 Al (2 at 2.75 and 2 at 2.80 Å) [cuboctahedron]"}, "shortest_distances_of_other_pairs_Å": {"Ir–Ir": 3.94}, "lowest_mixture_of_other_formulas": [{"formula": "Fe2Al", "space_group": "P-3m1", "share_of_atoms": 0.475, "formation_energy_eV_per_atom": -0.227, "structure_is_from": "Alexandria"}, {"formula": "Ir2Al5", "space_group": "P6_3/mmc", "share_of_atoms": 0.292, "formation_energy_eV_per_atom": -0.814, "structure_is_by_analogy": true}, {"formula": "Fe3Al4", "space_group": "C2/m", "share_of_atoms": 0.233, "formation_energy_eV_per_atom": -0.251, "structure_is_by_analogy": true}], "energy_above_that_mixture_meV_per_atom": 48}, "structure": {"cell": {"a": 3.935, "b": 11.798, "c": 6.581}, "sites": [["Fe", "2a", 0, 0, 0], ["Fe", "4i", 0, 0.3347, 0], ["Fe", "4j", 0, 0.3323, 0.5], ["Ir", "2d", 0, 0, 0.5], ["Al", "4l", 0, 0.5, 0.2501], ["Al", "8n", 0, 0.1686, 0.2488]], "relaxed_in": "r²SCAN", "before_relaxation": {"source": "a calculated one from the Alexandria database", "space_group": "Cmmm", "cell": {"a": 4.091, "b": 12.281, "c": 5.84}, "sites": [["Fe", "2a", 0, 0, 0], ["Fe", "4i", 0, 0.3326, 0], ["Fe", "4j", 0, 0.3282, 0.5], ["Ir", "2d", 0, 0, 0.5], ["Al", "4l", 0, 0.5, 0.2388], ["Al", "8n", 0, 0.1676, 0.2407]]}}, "run_times": {"relaxation_and_ground_state": ["The learned potential PET-OMat, first guess at the structure, which DFT may not use (12 atoms): 14 s on 4 vCPUs (AMD EPYC).", "r²SCAN single point, 2 runs (12 atoms, spin-polarised): 3.0 min (72 k-points) and 4.8 min (240 k-points, light settings) on 4 vCPUs (AMD EPYC).", "r²SCAN single point, 2 runs (spin-polarised, light settings): 24 s (24 atoms, 160 k-points) and 2.1 min (12 atoms, 320 k-points) on 16 vCPUs (AMD EPYC).", "r²SCAN relaxation, 5 runs (spin-polarised): from 12 s (12 atoms, 240 k-points, 4 steps) to 70 s (24 atoms, 150 k-points, 9 steps) on 16 vCPUs (AMD EPYC), summing to 3.3 min.", "r²SCAN single point, 5 runs (12 atoms, light settings): from 13 s (300 k-points) to 33 s (240 k-points, spin-polarised) on 4 vCPUs (AMD EPYC), summing to 1.9 min.", "r²SCAN single point, 37 runs (spin-polarised): from 7 s (12 atoms, 300 k-points, light settings) to 38 s (24 atoms, 150 k-points, light settings) on 16 vCPUs (AMD EPYC), summing to 9.3 min.", "r²SCAN single point with band energies (24 atoms, 270 k-points, bands at 150 k-points, spin-polarised): 42 s on 16 vCPUs (AMD EPYC).", "r²SCAN single point with density of states (24 atoms, 64 k-points, 512-point k-mesh for the density of states, spin-polarised): 45 s on 16 vCPUs (Intel Xeon).", "r²SCAN+SOC single point with density of states (24 atoms, 64 k-points, 512-point k-mesh for the density of states): 1.9 min on 16 vCPUs (AMD EPYC).", "Together these used 5.6 vCPU-hours."]}}